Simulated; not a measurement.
{"material": "amorphous Si₂₁Te₇₉", "nominal_atomic_percent": {"Si": 21.0, "Te": 79.0}, "how_its_cells_were_made": "A learned potential (a NEP) cooled 6 melts of about 100 atoms (starting temperature 1200 K) at 0.7 K/ps, under 0.3 GPa, and another, PET-MAD, annealed them. VASP, in r²SCAN+rVV10 without spin, then relaxed each glass's atoms and volume at 0 K. The melts were cooled under a load, which was chosen to bring six trial glasses near their measured densities. So fast a quench leaves more disorder than a real glass has, and the composition may really crystallise or unmix.", "cell": "Number 5 of 6. One cell's values scatter about the glass's.", "atoms_in_the_cell": {"Si": 21, "Te": 79}, "structure": {"method": "A learned potential's quench, last relaxed in r²SCAN+rVV10 by our DFT code.", "cubic_cell_side_angstrom": 15.314, "positions_angstrom": {"Si": [[4.58, 6.28, 7.78], [5.28, 14.77, 5.59], [5.42, 12.8, 11.08], [13.44, 5.26, 0.46], [9.62, 13.5, 0.64], [14.9, 1.31, 6.39], [11.78, 9.36, 3.03], [4.59, 1.22, 10.8], [13.27, 12.12, 9.46], [1.65, 14.08, 4.94], [7.77, 13.5, 3.23], [11.24, 1.62, 0.64], [6.76, 6.89, 14.15], [3.59, 8.37, 3.31], [12.04, 10.1, 7.23], [4.93, 6.38, 5.46], [12.34, 5.58, 2.52], [6.13, 9.21, 11.89], [1.77, 6.57, 9.24], [8.18, 5.82, 6.62], [1.55, 11.61, 2.27]], "Te": [[11.67, 14.65, 11.78], [11.16, 11.79, 14.79], [10.89, 11.67, 8.86], [14.93, 1.92, 1.11], [2.88, 6.04, 4.05], [0.8, 7.98, 0.29], [0.35, 1.45, 13.76], [3.6, 13.14, 2.07], [5.61, 8.72, 4.84], [1.33, 6.56, 11.74], [6.45, 0.31, 3.52], [1.67, 9.83, 4.05], [12.44, 5.46, 11.55], [12.81, 0.28, 5.41], [9.4, 6.72, 11.38], [10.27, 4.41, 6.7], [13.4, 7.53, 14.7], [6.73, 4.71, 4.89], [1.92, 13.48, 10.98], [10.18, 2.61, 2.8], [0.42, 14.06, 14.15], [7.31, 12.48, 0.96], [9.38, 0.14, 10.44], [2.87, 4.49, 8.35], [1.6, 10.56, 11.59], [5.86, 6.28, 1.11], [3.8, 3.72, 13.87], [11.13, 0.48, 7.71], [15.12, 12.98, 3.58], [7.73, 9.28, 13.88], [4.41, 10.97, 12.6], [9.41, 0.39, 14.65], [12.91, 11.05, 1.43], [13.57, 14.64, 9.71], [3.76, 12.68, 5.29], [13.39, 7.53, 3.75], [14.53, 2.9, 8.34], [14.89, 7.11, 8.07], [4.23, 1.53, 6.53], [0.9, 2.82, 4.85], [10.25, 13.97, 3.02], [7.37, 3.65, 0.91], [2.52, 0.81, 3.67], [7.21, 9.63, 9.65], [0.99, 14.74, 7.28], [9.05, 1.93, 6.49], [7.11, 13.98, 7.14], [13.06, 8.6, 10.99], [5.08, 2.14, 0.38], [9.12, 8.09, 5.95], [9.82, 5.78, 2.49], [6.06, 1.44, 8.69], [7.35, 11.95, 5.18], [8.65, 5.26, 13.71], [3.49, 8.35, 8.75], [12.74, 3.3, 3.66], [15.08, 4.34, 11.66], [10.55, 8.98, 12.45], [11.69, 3.2, 10.06], [9.24, 2.77, 11.4], [13.97, 11.13, 11.75], [1.17, 10.78, 15.19], [4.96, 7.06, 12.37], [7.81, 12.09, 10.81], [11.37, 10.97, 4.96], [6.88, 5.99, 8.81], [2.12, 1.16, 10.59], [3.11, 13.85, 14.68], [0.54, 4.78, 0.92], [5.39, 3.43, 11.66], [9.77, 8.52, 1.8], [3.92, 12.97, 9.08], [11.25, 7.74, 7.78], [5.75, 14.92, 12.39], [14.1, 4.96, 6.52], [4.06, 8.66, 0.89], [14.46, 10.81, 7.67], [12.92, 15.17, 1.16], [12.02, 3.53, 14.45]]}}, "density": {"method": "The volume that VASP's r²SCAN+rVV10 gave after the learned potential's quench.", "known_error": "It was about 4% under the measured density in 32 chalcogenide glasses and films.", "g_per_cm3": 4.93}, "thermal_conductivity": {"method": "Calculated by the harmonic theory of Allen and Feldman, in r²SCAN+rVV10 without spin, by our plane-wave PAW DFT code. That relaxed the cell's atoms again at its volume, to 0.003 eV/Å, and found its force constants by perturbation theory, at 300 eV and Γ. They were interpolated to 4×4×4 wavevectors. The long-ranged forces of the Born charges are left out in this cell, where the filled and empty levels at that k-point, which may be a defect's, lie within 0.5 eV, and the levels there are smeared by 0.05 eV. A mode's diffusivity sums its couplings to the others by the heat flux, and we gave that sum's delta function a Gaussian's standard deviation of 0.29 meV, which is four spacings of the lower half of the modes. The modes have Bose–Einstein statistics, and the structure is frozen at every temperature. Anharmonicity, the long free paths of sound waves, any electrons' heat and a film's interfaces are left out.", "known_error": "It usually reads low, and it failed its check on changes. For about 35 chalcogenide glasses and films at room temperature, it gave a median of about 0.75 of the measured value, and 0.6 to 1.15 for eight in ten. Most bulk selenides read about 0.7, as did Ge₂Sb₂Te₅, the best-measured film, while one laboratory's films and two Te-rich glasses mostly read high. It followed the changes among bulk Ge–Ga–Se glasses, but among like tellurides it did worse than assuming none. Other temperatures are unchecked, and many such glasses soften or crystallise below 600 K.", "at_300_k_w_per_m_k": 0.109, "along_x_y_and_z_at_300_k_w_per_m_k": [0.115, 0.12, 0.0923], "by_temperature_w_per_m_k": {"100 K": 0.102, "150 K": 0.106, "200 K": 0.108, "250 K": 0.109, "300 K": 0.109, "400 K": 0.11, "500 K": 0.11, "600 K": 0.11}}, "run_times": ["r²SCAN+rVV10 relaxation, perturbation theory and Allen–Feldman sums in our DFT code (100 atoms): 2,826 s on 16 vCPUs (AMD EPYC)."]}